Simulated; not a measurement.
{"formula": "C17H12Cl4N2O4", "space_group": "P-1", "property": "orbital make-up of the electronic states", "method": {"name": "r²SCAN+rVV10, with Löwdin's projections of the states", "program": "our DFT code", "known_error": "In our tests on 61 crystals, our DFT code and VASP agreed within 0.05 eV on a centre and 1 point on a share nine times in ten, but another choice of orbitals often changes a share by 10 to 60% of itself, and typically moves a centre by 0.1 eV, or by 0.3 for an early metal's d and 0.7 for a metal's p."}, "notes": ["Our DFT code projects the states on free atoms' orbitals, made orthogonal by Löwdin's method, and our own script averages over energy, so counts and shares are approximate.", "A shell's centre is the mean energy of the middle 80% of its filled states, over all its element's atoms, and its marks are the means around their 10% and 90% points. Its count includes its share of the bonds, so a formally empty shell has one too.", "Energies are from the valence-band top, and states are counted down to −12 eV. A shell may have gaps between its marks, so its centre is a mean and needn't be a level. Weight in a distant band can pull a mark far out, and the centre too.", "The shares of the highest filled and the lowest empty state are means over any states that are degenerate with them. Those within 0.3 eV can differ, since a flatter band nearby can outweigh that state.", "The rest of the states lies in shells that aren't named, such as most elements' outer s, or in no orbital, as between the atoms.", "The remaining notes are on the crystal's structure and ground state.", "In a crystal of molecules, the gap in r²SCAN+rVV10 was typically 35 to 45% narrower than by G₀W₀ in our tests."], "caution": "Some of these results are doubtful; see the notes after them.", "values": {"filled_shells": {"C 2p": {"electrons_per_atom": 2.6, "centre_eV": -5.04, "lower_mark_eV": -9.7, "upper_mark_eV": -1.0}, "H 1s": {"electrons_per_atom": 0.6, "centre_eV": -6.68, "lower_mark_eV": -10.8, "upper_mark_eV": -3.7}, "O 2p": {"electrons_per_atom": 4.7, "centre_eV": -3.66, "lower_mark_eV": -7.9, "upper_mark_eV": -1.1}, "N 2p": {"electrons_per_atom": 3.4, "centre_eV": -6.89, "lower_mark_eV": -10.9, "upper_mark_eV": -1.8}, "Cl 3p": {"electrons_per_atom": 5.1, "centre_eV": -3.11, "lower_mark_eV": -6.4, "upper_mark_eV": -1.2}}, "shares_within_0.3_eV_of_the_valence_band_top_percent": {"C 2p": 67, "Cl 3p": 30, "O 2p": 2, "the rest": 1}, "shares_within_0.3_eV_of_the_conduction_band_bottom_percent": {"C 2p": 73, "N 2p": 14, "O 2p": 3, "Cl 3p": 2, "H 1s": 1, "the rest": 7}, "shares_of_the_highest_filled_state_percent": {"C 2p": 65, "Cl 3p": 31, "O 2p": 2, "the rest": 1}, "shares_of_the_lowest_empty_state_percent": {"C 2p": 57, "N 2p": 34, "O 2p": 1, "Cl 3p": 1, "the rest": 6}}, "structure": {"cell": {"a": 7.668, "b": 9.573, "c": 13.728, "alpha": 72.8, "beta": 88.54, "gamma": 69.38}, "sites": [["C", "2i", 0.0306, 0.4197, 0.399], ["C", "2i", 0.0369, 0.1568, 0.555], ["C", "2i", 0.1214, 0.7529, 0.5124], ["C", "2i", 0.1289, 0.6193, 0.5913], ["C", "2i", 0.1474, 0.5846, 0.949], ["C", "2i", 0.1898, 0.3332, 0.4662], ["C", "2i", 0.1918, 0.2016, 0.5442], ["C", "2i", 0.2801, 0.9044, 0.1728], ["C", "2i", 0.2878, 0.4837, 0.026], ["C", "2i", 0.2991, 0.5244, 0.6654], ["C", "2i", 0.2989, 0.5703, 0.0894], ["C", "2i", 0.2897, 0.9838, 0.8265], ["C", "2i", 0.3524, 0.1029, 0.2364], ["C", "2i", 0.3497, 0.8688, 0.7779], ["C", "2i", 0.4077, 0.9858, 0.1891], ["C", "2i", 0.4115, 0.0549, 0.8422], ["C", "2i", 0.4711, 0.1754, 0.2542], ["H", "2i", 0.0262, 0.1692, 0.071], ["H", "2i", 0.0368, 0.0547, 0.6157], ["H", "2i", 0.0949, 0.5677, 0.8829], ["H", "2i", 0.1429, 0.8129, 0.0751], ["H", "2i", 0.1499, 0.0189, 0.8514], ["H", "2i", 0.2583, 0.8108, 0.7647], ["H", "2i", 0.3089, 0.37, 0.4579], ["H", "2i", 0.3148, 0.1339, 0.5978], ["H", "2i", 0.3733, 0.3637, 0.0346], ["H", "2i", 0.3906, 0.541, 0.1567], ["H", "2i", 0.4243, 0.2649, 0.2921], ["H", "2i", 0.5138, 0.3314, 0.6979], ["O", "2i", 0.1465, 0.9789, 0.1031], ["O", "2i", 0.3144, 0.766, 0.2261], ["O", "2i", 0.3341, 0.5664, 0.7359], ["O", "2i", 0.4006, 0.396, 0.6451], ["N", "2i", 0.0783, 0.723, 0.9669], ["N", "2i", 0.17, 0.714, 0.0517], ["Cl", "2i", 0.0355, 0.5762, 0.2972], ["Cl", "2i", 0.1264, 0.161, 0.2736], ["Cl", "2i", 0.3165, 0.8069, 0.4981], ["Cl", "2i", 0.3392, 0.1956, 0.9054]], "relaxed_in": "r²SCAN+rVV10", "starting_structure": "a measured one from the Crystallography Open Database"}, "ground_state": {"method": "r²SCAN+rVV10", "program": "our DFT code", "energy_above_hull_meV_per_atom": 285, "magnetic_order": "none"}, "notes_on_the_results": {"notes": ["What a shell has below the lowest energy that is counted, as in the 2s bands of N, O and F, is left out, so its count can be short. That limit may run through a band here, so the marks and centres of H 1s and N 2p may depend on it."]}, "run_times": {"this_property": ["Our DFT code, r²SCAN+rVV10 single point with density of states (78 atoms, 36 k-points, 280-point k-mesh for the density of states): 11 min on 16 vCPUs (Intel Xeon)."]}}